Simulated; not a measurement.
{"formula": "MgWO4", "space_group": "P2/c", "property": "relaxed structure and ground state", "method": {"name": "optB88-vdW", "program": "VASP 6.6.1", "in_general": "The crystal is relaxed with density functional theory in VASP, a plane-wave PAW code, using optB88-vdW, a nonlocal van der Waals functional, with spin. DFT starts from a learned potential's guess (PET-MAD or PET-OMat) where that lies near the starting structure, and from the starting structure too where the guess goes far. A few collinear magnetic orders are tried wherever a moment survives, and the relaxation keeps the starting symmetry unless such an order lowers it. All this is at 0 K, for perfectly ordered crystals, without zero-point energy, spin–orbit coupling or a Hubbard U. VASP gives the energies, forces and stresses, and our own optimiser moves the atoms and the cell, with the stress corrected for the finite cutoff."}, "values": {"volume_Å3_per_atom": 11.12, "density_g_per_cm3": 6.78, "formation_energy_eV_per_atom": -2.72, "band_gap_eV": 3.29, "least_direct_gap_eV": 3.37, "magnetic_order": "none"}, "structure": {"cell": {"a": 4.703, "b": 5.721, "c": 4.958, "beta": 90.52}, "sites": [["Mg", "2e", 0, 0.171, 0.25], ["W", "2f", 0.5, 0.6817, 0.25], ["O", "4g", 0.2423, 0.1225, 0.5992], ["O", "4g", 0.2832, 0.3923, 0.0642]], "relaxed_in": "optB88-vdW", "starting_structure": "a measured one from the Crystallography Open Database", "before_relaxation": {"space_group": "P2/c", "cell": {"a": 4.695, "b": 5.683, "c": 4.937, "beta": 90.93}, "sites": [["Mg", "2e", 0, 0.175, 0.25], ["W", "2f", 0.5, 0.6818, 0.25], ["O", "4g", 0.245, 0.123, 0.599], ["O", "4g", 0.28, 0.394, 0.065]]}}, "measured": ["Measured at an unlisted temperature: a = 4.695 Å, b = 5.683 Å, c = 4.937 Å and β = 90.93° (Zeitschrift für Kristallographie 207, 193, 1993; COD 9013903). The relaxed volume is 1.3% larger. In the measured cell, the relaxed fractional coordinates put every atom within 0.03 Å of its measured place."], "notes_on_the_results": {"notes": ["Relaxed MgWO₄: space group P2/c, 12 atoms in the primitive cell, 11.12 Å³ per atom, 6.78 g/cm³", "Neighbours: Mg has 6 O (2 at 2.06, 2 at 2.08 and 2 at 2.17 Å) [MgO₆ octahedron, angles 78 to 104°]. W has 6 O (2 at 1.81, 2 at 1.92 and 2 at 2.15 Å) [WO₆ octahedron, uneven bonds, angles 75 to 103°]. O1 has 1 W at 1.81 Å and 2 Mg at 2.08 and 2.17 Å. O2 has 2 W at 1.92 and 2.15 Å and 1 Mg at 2.06 Å. The shortest Mg–Mg distance is 3.16 Å, W–W 3.24 Å and Mg–W 3.50 Å.", "Formation energy: −2.720 eV per atom, from hcp Mg (space group P6_3/mmc), bcc W (space group Im-3m) and O₂ molecules.", "Magnetism: no moments survive from a start with parallel spins.", "Band gap (optB88-vdW): 3.29 eV, indirect, from the zone-boundary point k = (0.5, 0, 0) to the zone-boundary point k = (0, 0.5, 0). The least direct gap is 3.37 eV, at the zone-boundary point k = (0, 0.5, 0). Here k is in the reciprocal axes of the conventional cell."]}, "run_times": {"this_calculation": ["VASP, optB88-vdW single point, 2 runs (12 atoms): 2.3 min (36 k-points, spin-polarised, light settings) and 6.1 min (144 k-points) on 16 vCPUs.", "The learned potential PET-OMat, finite-difference Hessian to precondition DFT's relaxation (12 atoms): 14 s on 4 vCPUs (AMD EPYC).", "VASP, optB88-vdW relaxation (12 atoms, 36 k-points, 3 steps): 2.5 min on 16 vCPUs (AMD EPYC).", "VASP, optB88-vdW single point with band energies (12 atoms, 72 k-points, bands at 168 k-points): 8.0 min on 16 vCPUs (Intel Xeon).", "Together these used 5.1 vCPU-hours."]}}